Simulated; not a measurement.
{"formula": "HgS", "space_group": "P3_221", "property": "point defect", "of": {"defect": "F on S's site"}, "method": {"name": "DD-RSH-CAM supercell at one k-point, with the atoms relaxed from where r²SCAN+rVV10 left them after a search in PBEsol, and corrected for its size, with r²SCAN+rVV10's changes of energy in a larger supercell of 144 atoms", "program": "VASP 6.6.1, with our DFT code for the band gap and the permittivities, and pydefect 0.10.1 for the correction", "known_error": "Seventeen donors' levels were 0.19 eV from measured ones on average, but the six deeper than 0.1 eV were 0.4 off and the worst 1.7; those tests had no larger supercell and no relaxation in the hybrid."}, "notes": ["Charges from +1 to −1 were calculated, in a supercell of 54 atoms whose images lie 12.0 Å apart. There, at one mean-value k-point, away from Γ, VASP relaxed eleven defect structures with PBEsol, and then, with r²SCAN+rVV10, the best at each charge that the defect held. A relaxation stops, often at its first step in the second functional, once it is predicted to gain under 4 meV more in the first or 8 meV in the second, and that gain is counted. One that runs out of steps may have up to 50 meV left. The size correction (after Kumagai and Oba) uses a static permittivity of 15 to 21 by axis.", "Only the nearest neighbours are listed, so longer bonds may be left out.", "The remaining notes are on the crystal's structure and ground state.", "The gap in r²SCAN+rVV10 is typically 20 to 30% too narrow, by our tests."], "structure": {"cell": {"a": 4.161, "c": 9.534}, "sites": [["Hg", "3a", 0.2768, 0, "2/3"], ["S", "3b", 0.5076, 0, "1/6"]], "relaxed_in": "r²SCAN+rVV10", "starting_structure": "a measured one from the Crystallography Open Database"}, "values": {"host_band_gap_eV": 2.31, "stable_charges": [1, -1], "transition_levels": [{"charges": "+1/-1", "above_valence_band_eV": 1.68, "below_conduction_band_eV": 0.63}]}, "ground_state": {"method": "r²SCAN+rVV10", "program": "our DFT code", "energy_above_hull_meV_per_atom": 0, "magnetic_order": "none"}, "notes_on_the_results": {"notes": ["VASP then relaxed the perfect cell and three of the defect's structures in DD-RSH-CAM, on the same lattice but without dispersion forces. The perfect cell's atoms moved by up to 0.04 Å, which gained 0.02 eV, and the defect's structures were given the same moves beforehand. The valence-band top is the perfect cell's highest level, moved by r²SCAN's step from its k-point to the true top. The gap of 2.31 eV is DD-RSH-CAM's by our DFT code on r²SCAN's structure, less the 0.07 eV by which relaxing narrowed it at the cell's k-point. These values leave out spin–orbit coupling, which narrows the ground state's gap by 0.02 eV. DD-RSH-CAM's share of exact exchange falls from 100% at short range to 13% at long range, which is the inverse of the crystal's electronic permittivity, and is half way between at 0.4 Å.", "With r²SCAN+rVV10, VASP also relaxed the states that are stable or nearly so in a larger supercell, of 144 atoms whose images lie 15.7 Å apart, and corrected them likewise. That changed their energies by +0.08 eV at +1, +0.12 eV at 0 and +0.14 eV at −1. DD-RSH-CAM wasn't run in that cell, and its energies at those charges are given the same changes.", "As the Fermi level rises through the gap, the defect's charge goes from +1 to −1. (+1/−1) lies 1.68 eV above the valence-band top and 0.63 eV below the conduction-band bottom. It takes more than one electron at once (negative U), and there the charge 0 lies 0.55 eV higher.", "Counting from the valence-band top, the study from r²SCAN+rVV10's energies, in HSE06's gap of 2.2 eV, has (+1/−1) at 1.35 eV. That puts (+1/−1) 0.86 eV below HSE06's conduction-band bottom.", "At a charge of +1, it has 2 Hg at 2.28 Å, where S had 2 Hg at 2.39 Å, and lies 0.6 Å off the site. At a charge of −1, it has 3 Hg at 2.39 to 2.49 Å, where S had 2 Hg at 2.39 Å (of which 2 Hg are now 2.94 Å away), and lies 1.2 Å off the site, and one Hg atom has moved 0.7 Å off its site.", "The defect's own relaxation in DD-RSH-CAM gained 0.01 eV at +1, 0.04 eV at 0 and 0.02 eV at −1."]}, "run_times": {"this_property": ["Our DFT code, r²SCAN DFPT permittivity and Born charges with their ground state (6 atoms, 144 k-points, further k-points of its own for the field's response): 35 s on 4 vCPUs (Intel Xeon).", "Our DFT code, RPA@r²SCAN dielectric matrix at one q-point with its ground state (6 atoms, 4 k-points, 1,283 empty bands, 150 eV screening cutoff): 8 s on 16 vCPUs (AMD EPYC).", "Our DFT code, DD-RSH-CAM single point (6 atoms, 72 k-points): 22 s on 16 vCPUs (AMD EPYC).", "Our DFT code, DD-RSH-CAM's screened stand-in single point with band energies (6 atoms, 72 k-points, bands at 2 k-points): 36 s on 16 vCPUs (Intel Xeon).", "Our DFT code, r²SCAN single point, 2 runs (6 atoms): 6 s (72 k-points) and 11 s (300 k-points) on 4 vCPUs (AMD EPYC).", "Our DFT code, r²SCAN single point with band energies, 4 runs (6 atoms): from 6 s (72 k-points, bands at 12 k-points) to 11 s (72 k-points, bands at 69 k-points) on 4 vCPUs (AMD EPYC), summing to 30 s.", "Our DFT code, HSE06 single point with band energies (6 atoms, 72 k-points, bands at 2 k-points): 20 s on 16 vCPUs (AMD EPYC).", "Our DFT code, r²SCAN DFPT Γ-point phonons, permittivity and Born charges with their ground state (6 atoms, 144 k-points, further k-points of its own for the field's response): 19 s on 16 vCPUs (AMD EPYC).", "pydefect, finite-size charge corrections, 14 runs: 2 to 3 s each on 4 vCPUs, summing to 34 s.", "Its runs, timed or not, include those on the perfect crystal, and the semilocal search for the defect's structures."]}}